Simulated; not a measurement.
{"formula": "Hf2ZrPt4Sb4", "space_group": "I-42m", "property": "Bader charges", "method": {"name": "r²SCAN, with Bader's analysis of the density", "program": "our DFT code", "known_error": "In our tests on over 100 crystals, our DFT code's and VASP's mean charges of an element differed by 0.01 e in the median, and by about 0.3 e at most, in perchlorates, where our DFT code's match a calculation with all the electrons."}, "notes": ["Sites are numbered by element in the order of the structure's list, and are given only where an element's atoms differ by 0.05 e or more.", "A Bader charge is not an oxidation state: in a salt it's usually smaller, and in an alloy it also counts how the atoms share the space.", "Our own script averages the atoms' charges, and gives any maximum of the density on a bond between two like atoms of a non-metal or metalloid to those atoms.", "The values leave out spin–orbit coupling.", "The remaining notes are on the crystal's structure and ground state.", "The gap in r²SCAN is typically 20 to 30% too narrow, by our tests.", "With spin–orbit coupling a gap in r²SCAN is usually too narrow, so it needn't be nearer the real one than the gap without."], "structure": {"cell": {"a": 6.371, "c": 12.482}, "sites": [["Hf", "4d", 0, 0.5, 0.25], ["Zr", "2a", 0, 0, 0], ["Pt", "8i", 0.2358, 0.2358, 0.1321], ["Sb", "4c", 0, 0.5, 0], ["Sb", "4e", 0, 0, 0.2662]], "relaxed_in": "r²SCAN", "starting_structure": "a calculated one from the Open Quantum Materials Database"}, "values": {"mean_charges_e": {"Hf": 1.83, "Zr": 1.77, "Pt": -1.45, "Sb": 0.09}, "charges_of_unlike_sites_e": {"Sb1": -0.05, "Sb2": 0.23}, "mean_basin_volumes_Å3": {"Hf": 14.2, "Zr": 14.4, "Pt": 26.2, "Sb": 26.4}}, "ground_state": {"method": "r²SCAN", "program": "our DFT code", "energy_above_hull_meV_per_atom": 0, "magnetic_order": "none"}, "run_times": {"this_property": ["Our DFT code, r²SCAN single point with Bader charges (11 atoms, 147 k-points): 37 s on 4 vCPUs (AMD EPYC)."]}}